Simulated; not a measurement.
{"formula": "Sr2Rh5InB2", "space_group": "P4/mbm", "property": "optical response and colour of a metal", "method": {"name": "r²SCAN", "program": "dft", "known_error": "In our tests on 21 metals, its reflectance near 633 nm missed the measured one by 4 percentage points in the median, but by 19 to 28 in copper, TiN and AuAl₂, and in an earlier test by 38 in VN."}, "notes": ["The spectrum is that of independent particles, without local fields or spin–orbit coupling. The free electrons' damping isn't calculated, but taken as 0.1 eV. The transitions between bands are smeared by 0.1 eV, and their lifetimes, which would smooth peaks and dips, are left out.", "A reflectance is a flat surface's at normal incidence, and the colour is that of its mirror reflection in daylight. They and ε are means over polarisations. The film is free-standing and has that mean ε, and the sunlight is AM1.5G. The sphere is far smaller than the wavelength, and a value for a range is a mean over photon energy.", "The lowest plasmon is taken as the first energy at which ε₁ rises through zero with an ε₂ under 2, or under 5 if that zero is sharp. The strongest peak of energy loss can lie far higher. Over 8 eV ε₁ often grazes zero, so the plasmon can be many eV wide, and another zero could have counted. Its energy hasn't been tested against measurement."], "structure": {"cell": {"a": 10.086, "c": 3.057}, "sites": [["Sr", "4g", 0.1788, 0.6788, 0], ["Rh", "2c", 0, 0.5, 0.5], ["Rh", "8j", 0.0686, 0.2329, 0.5], ["In", "2a", 0, 0, 0], ["B", "4g", 0.3808, 0.8808, 0]], "relaxed_in": "r²SCAN", "starting_structure": "a calculated one from the Alexandria database"}, "values": {"unscreened_plasma_energy_of_free_electrons_eV": 3.55, "polarisation_of_plasmon_and_onset": "none, as they are those of the mean ε", "lowest_plasmon_eV": 12.72, "interband_onset_eV": null, "reflectance_percent": {"450 nm": 39, "550 nm": 45, "633 nm": 47, "650 nm": 48}, "permittivity_at_633_nm": {"ε1": 0.59, "ε2": 15}, "interband_ε2": {"0.5 eV": 78, "0.75 eV": 28, "1 eV": 18, "1.25 eV": 15, "1.5 eV": 16, "2 eV": 14, "3 eV": 10, "5 eV": 7.2}, "colour_CIELAB": {"L*": 73, "a*": 1, "b*": 6, "C*": 6}, "sunlight_absorbed_by_an_opaque_piece_percent": 48, "daylight_through_a_10_nm_film_percent": 34, "width_of_hyperbolic_range_eV": 0.0, "absorption_of_a_small_sphere_in_water_um2_per_um3": {"400 to 700 nm": 18, "700 to 1350 nm": 8.0}, "mean_interband_ε2_from_800_to_2500_nm": 25}, "ground_state": {"method": "r²SCAN", "program": "dft", "energy_above_hull_meV_per_atom": 63, "magnetic_order": "none"}, "notes_on_the_results": {"notes": ["The mean ε₁ first rises through zero at 1.37 eV, but with an ε₂ of 16 that is too damped to count as a plasmon. The lowest zero that is sharp, or has little loss, is the plasmon at 12.72 eV.", "The mean ε₂ of the transitions between bands is already over 1 at 0.3 eV, the lowest energy that is looked at, so no onset is given. A clear window, in which it stays under 1 just above the plasmon, is looked for only where the plasmon lies under 5 eV.", "At 633 nm, depending on the polarisation, it reflects 51% across c and 41% along c, a contrast of 10 points.", "The absorption of a small sphere of it in water has no strong, clear peak between 0.5 and 5 eV, but rises to 55 μm² per μm³ by 5 eV. The sphere's plasmon needs ε₁ near −3.5 and a small ε₂.", "From 3.87 eV to 4.89 eV, ε₁ is negative for one polarisation and positive for another, and that is the widest of several such stretches. But to count as hyperbolic it has to be larger in size than ε₂ in both, and no such range is 0.05 eV wide. Within that stretch it comes nearest at 4.64 eV, where ε is 1.7 + 8.3i across c and −1.4 + 8.1i along c."]}, "run_times": {"this_property": ["r²SCAN single point with independent-particle optics (20 atoms, 180 k-points, 90-point k-mesh for the optics, 290 bands, k·p interpolation between the k-points): 7.3 min on 4 vCPUs (Intel Xeon)."]}}